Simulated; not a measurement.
{"formula": "Ba2VCl6", "space_group": "P2_1/c", "property": "relaxed structure and formation energy", "method": {"name": "r²SCAN+U+rVV10 (U = 1 eV on V)", "program": "dft", "known_error": "On oxides and halides with a U in our tests, it missed measured formation enthalpies by 0.03 eV per atom and volumes by 2% on average. Its competing phases and elements may have used any of our builds. Put on one zero, their energies agreed within 0.13 meV per atom in nine of ten, but about one magnetic run in fifty ended in another state."}, "notes": ["A learned potential took the relaxation's first steps, and DFT finished it. No distortion of lower symmetry was looked for, except any that an order of spins or orbitals brings, so the crystal may be unstable against one.", "The hull is built from a list of measured and predicted phases of these elements, in the same method. Most of those were relaxed by a learned potential and then loosely by DFT, which in a few left the potential's cell as it was.", "The energies of the metals with a U, and of O₂, F₂ and Cl₂, each have a shift that is fitted to measured formation enthalpies.", "A label such as Cl1 counts that element's sites, in the structure's order.", "The formation energy is relative to bcc Ba, V's fitted energy and Cl₂'s fitted energy.", "Our list of phases has no other structure of this formula, so none was compared.", "In our tests on five chlorides and bromides, the gap in r²SCAN with a U was up to 1.5 eV too narrow.", "r²SCAN+U+rVV10 can choose the wrong magnetic order, or give one to a crystal that really has none."], "caution": "Some of these results are doubtful; see the notes after them.", "values": {"formation_energy_eV_per_atom": -2.508, "energy_above_hull_meV_per_atom": 3, "band_gap_eV": 3.44, "gap_is_direct": false, "least_direct_gap_eV": 3.45, "density_g_per_cm3": 3.66, "volume_Å3_per_atom": 27.13, "magnetic_order": "antiferromagnetic", "kind_of_order_is_decided_in_this_method": false, "net_moment_μB_per_formula_unit": 0.0, "dimensions_of_bonding": 3, "is_polar": false, "nearest_neighbours_Å": {"V–Cl": 2.48, "Ba–Cl": 3.09}, "neighbours": {"Ba": "9 Cl (8 at 3.09 to 3.23 and 1 at 3.63 Å)", "V": "6 Cl (2 at 2.48, 2 at 2.49 and 2 at 2.52 Å) [VCl₆ octahedron, angles 85 to 95°]", "Cl1": "1 V at 2.48 Å and 3 Ba (1 at 3.10, 1 at 3.14 and 1 at 3.63 Å)", "Cl2": "1 V at 2.52 Å and 3 Ba (1 at 3.17, 1 at 3.20 and 1 at 3.22 Å)", "Cl3": "1 V at 2.49 Å and 3 Ba (1 at 3.09, 1 at 3.17 and 1 at 3.23 Å)"}, "shortest_distances_of_other_pairs_Å": {"Ba–V": 3.91}, "lowest_mixture_of_other_formulas": [{"formula": "BaCl2", "space_group": "Pnma", "share_of_atoms": 0.667, "formation_energy_eV_per_atom": -2.955, "structure_is_from": "the Materials Project"}, {"formula": "VCl2", "space_group": "P-3m1", "share_of_atoms": 0.333, "formation_energy_eV_per_atom": -1.623, "structure_is_from": "the Materials Project"}], "energy_above_that_mixture_meV_per_atom": 3}, "structure": {"cell": {"a": 6.508, "b": 7.826, "c": 11.426, "beta": 122.95}, "sites": [["Ba", "4e", 0.2859, 0.1003, 0.7418], ["V", "2a", 0, 0, 0], ["Cl", "4e", 0.1706, 0.0179, 0.2534], ["Cl", "4e", 0.2066, 0.7132, 0.0455], ["Cl", "4e", 0.3614, 0.1656, 0.0417]], "relaxed_in": "r²SCAN+U+rVV10 (U = 1 eV on V)", "before_relaxation": {"source": "a calculated one from the Alexandria database", "space_group": "P2_1/c", "cell": {"a": 6.758, "b": 7.926, "c": 11.675, "beta": 123.8}, "sites": [["Ba", "4e", 0.2811, 0.1028, 0.744], ["V", "2a", 0, 0, 0], ["Cl", "4e", 0.155, 0.0212, 0.2476], ["Cl", "4e", 0.2049, 0.7173, 0.0496], ["Cl", "4e", 0.3538, 0.1609, 0.045]]}}, "notes_on_the_results": {"notes": ["The lowest orders that were compared lie within 1 meV per magnetic atom of each other, so in this method the crystal would order only below about 10 K, if at all, unless other pairs of spins couple more strongly.", "Through its 9 Cl, Ba shares faces with 2 Ba and 2 V, edges with 2 Ba and 1 V, and corners with 8 Ba and 1 V. Through its 6 Cl, V shares faces with 4 Ba, edges with 2 Ba, and corners with 2 Ba.", "The magnetic order is undecided, since the lowest states are too close to rank with confidence.", "The gap depends on the order: in r²SCAN+U+rVV10 and on the same k-points, another state, with a net moment of 3.0 μB per formula unit, has a gap that is 0.12 eV narrower.", "Occupations of the d shells' natural orbitals, out of 1 for each spin, with U = 1 eV on V: V, majority 0.99 × 2, 0.98, 0.17, 0.16 and minority 0.14, 0.13, 0.04 × 2, 0.03.", "The band gap is indirect, from the zone-boundary point k = (0, 0, 0.5) to the zone-boundary point k = (0.5, 0.5, −0.5). The least direct gap lies at the zone-boundary point k = (0.5, 0.5, 0). Here k is in the reciprocal axes of the conventional cell."]}, "run_times": {"relaxation_and_ground_state": ["The learned potential PET-OMat, first guess at the structure, which DFT may not use (18 atoms): 10 s on 4 vCPUs (Intel Xeon).", "r²SCAN+U+rVV10 single point, 11 runs (spin-polarised): from 7 s (18 atoms, 24 k-points, light settings) to 33 s (18 atoms, 80 k-points) on 16 vCPUs, summing to 2.8 min.", "r²SCAN+U+rVV10 single point (18 atoms, 24 k-points, light settings): 18 s on 4 vCPUs (Intel Xeon).", "r²SCAN+U+rVV10 relaxation (18 atoms, 24 k-points, spin-polarised, 5 steps): 31 s on 16 vCPUs (Intel Xeon).", "r²SCAN+U+rVV10 single point with band energies, 2 runs (18 atoms, 80 k-points, spin-polarised): 46 s (bands at 106 k-points) and 76 s (bands at 68 k-points) on 16 vCPUs (Intel Xeon).", "Together these used 87 vCPU-minutes."]}}